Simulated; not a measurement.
{"guest": "Mg", "face": "γ-TiAl(110)", "about": "Mg in place of Al, from the face inwards. That bears on whether it gathers at the face of a growing film of TiAl, or is buried in it. The face was cut from the crystal with a = 2.81, c = 4.06 Å, with Al outermost. Its indices are those of the usual four-atom cell, whose a is √2 times that one. In r²SCAN+rVV10 a thinner clean slab has a lower magnetic state, which isn't used.", "method": "Plane-wave PAW DFT in VASP 6.6.1, with its usual datasets at 450 eV. rev-vdW-DF2 made the structures, from the proposals of the learned potential PET-MAD. RPBE, BEEF-vdW and r²SCAN+rVV10 are single points on those, with all lengths scaled to each one's own lattice. The face is an ideal one, in a small cell with no other defect, and energies are electronic unless they say otherwise. The slab is Al30Ti24, 11.2 Å thick with its lowest 18 atoms held, in a cell of 0.68 nm² by 24.7 Å. Its k-mesh is 3×3 for structures and 4×4 shifted for energies, which are extrapolated from a Gaussian smearing of 0.2 eV, and have a dipole correction. The slab's runs have no spin, and each state was tested for a magnet from one start in rev-vdW-DF2. Against rev-vdW-DF2's, lengths are +1.2% in RPBE, +0.4% in BEEF-vdW, +0.0% in r²SCAN+rVV10. The guest is counted from solid Mg, and the atom that it replaces from solid Al, which needn't be in equilibrium with this compound.", "search": "One Al atom was replaced in each of 3 of its planes. At each site, PET-MAD relaxed 32 starts up to 1.5 Å off the site, and DFT the lowest one or two that stayed within 2.4 Å of it and left the other atoms on theirs. Any structure in which whole planes of the film had slid was set aside, even if lower, since these values are for the unfaulted film. The guest may be lower between the atoms, on top of the face, or where a neighbour has filled the site, none of which is sought here, and nor is any barrier.", "known_errors": ["Our check against measurements, mostly quoted ones, had only lone atoms in pure metals, with no halogen and only two on a lattice site. It added the interstitials' zero-point energies. For the deepest H's energy against the enthalpy of solution in the bulk, in 14 cases (H), rev-vdW-DF2 was off by a mean 0.11 eV (24% of their mean size), and by 21% in the changes between them, which met our mark. The first figure is 42% in RPBE, 52% in BEEF-vdW and 23% in r²SCAN+rVV10. For the face's state against the deepest, beside the enthalpy of segregation, in 15 cases (C, S, Si and H), rev-vdW-DF2 was off by a mean 0.29 eV (23% of their mean size), and by 56% in the changes between them, which missed our mark. The first figure is 25% in RPBE, 25% in BEEF-vdW and 30% in r²SCAN+rVV10. Those on a lattice site were off by 0.70 eV (50%) and 0.75 eV (79%), against measurements that we had marked beforehand as weak.", "In random samples, the differences between a case's states and tops moved by a mean 0.01 eV (1% of their mean size) and at most 0.10 eV, in 174 cases, with two more k-points each way in rev-vdW-DF2. Lone atoms' formation energies then moved by a mean 0.01 eV (1% of their mean size) and at most 0.14 eV, in 171 cases. The Bader charges' grid wasn't tested.", "Our DFT code, a second code with its own datasets, differed on the energies between states and tops by a mean 0.02 eV (1% of their mean size) and at most 0.14 eV, in 122 cases, and in r²SCAN+rVV10 by a mean 0.02 eV (1% of their mean size) and at most 0.15 eV, in 122 cases. It didn't repeat the formation energies.", "On lattice sites, a larger slab moved those differences in rev-vdW-DF2 by a mean 0.11 eV (13% of their mean size) and at most 0.53 eV, in 18 cases, and the formation energies by a mean 0.09 eV (5% of their mean size) and at most 0.59 eV, in 20 cases.", "Between the atoms, a larger slab moved those differences in rev-vdW-DF2 by a mean 0.08 eV (4% of their mean size) and at most 0.37 eV, in 9 cases, and the formation energies by a mean 0.05 eV (4% of their mean size) and at most 0.20 eV, in 9 cases.", "With three times the starts, on the same potential, 1 of 119 states and 1 of 15 tops were new or over 0.05 eV lower."], "sites": [{"site_under_the_outermost_atoms_Å": 0.0, "the_guest_lies": "in the site", "formation_energy_eV": {"rev-vdW-DF2": 0.2, "RPBE": 0.21, "BEEF-vdW": 0.2, "r²SCAN+rVV10": 0.24, "range": "0.04 eV, 19% of their mean size", "signs": "agree"}, "energy_over_that_at_5.5_Å_eV": {"rev-vdW-DF2": -1.16, "RPBE": -1.12, "BEEF-vdW": -1.17, "r²SCAN+rVV10": -1.25, "range": "0.13 eV, 11% of their mean size", "signs": "agree"}, "in_rev-vdW-DF2": {"move_off_the_site_Å": 0.41, "height_over_the_clean_face's_outermost_atoms_Å": 0.41, "nearest_neighbours_Å": {"Al": [2.9, 2.9, 3.12], "Ti": [3.03, 3.03, 3.03, 3.03]}, "bader_charge_e": 1.11, "largest_move_of_a_film_atom_Å": 0.07, "it_and_its_neighbours_Å": "Mg 0.00 0.00 0.41; Al -0.93 2.71 -0.03; Al 0.94 -2.71 -0.03; Ti -1.45 -2.01 -1.33; Ti 1.45 2.01 -1.33; Ti -2.39 0.69 -1.32; Ti 2.39 -0.69 -1.32; Al 0.00 0.00 -2.71"}}, {"site_under_the_outermost_atoms_Å": 2.7, "the_guest_lies": "in the site", "formation_energy_eV": {"rev-vdW-DF2": 1.29, "RPBE": 1.27, "BEEF-vdW": 1.31, "r²SCAN+rVV10": 1.42, "range": "0.15 eV, 11% of their mean size", "signs": "agree"}, "energy_over_that_at_5.5_Å_eV": {"rev-vdW-DF2": -0.06, "RPBE": -0.06, "BEEF-vdW": -0.06, "r²SCAN+rVV10": -0.07, "range": "0.01 eV, of values near zero", "signs": "agree"}, "in_rev-vdW-DF2": {"move_off_the_site_Å": 0.02, "height_over_the_clean_face's_outermost_atoms_Å": -2.71, "nearest_neighbours_Å": {"Al": [2.78, 2.83, 2.83, 2.84], "Ti": [2.89, 2.89, 2.9, 2.9, 2.9, 2.9, 2.91, 2.91]}, "bader_charge_e": 1.36, "largest_move_of_a_film_atom_Å": 0.08, "it_and_its_neighbours_Å": "Mg 0.00 0.00 -2.71; Al 0.00 0.00 0.07; Al 0.92 -2.67 -2.72; Al -0.92 2.67 -2.72; Al 0.00 0.00 -5.55; Ti 1.49 2.02 -4.16; Ti -1.48 -2.02 -4.16; Ti -2.42 0.67 -4.16; Ti 2.42 -0.67 -4.16; Ti -1.48 -2.02 -1.25; Ti 1.48 2.02 -1.25; Ti 2.42 -0.67 -1.25; Ti -2.42 0.67 -1.25"}}, {"site_under_the_outermost_atoms_Å": 5.5, "the_guest_lies": "in the site", "formation_energy_eV": {"rev-vdW-DF2": 1.36, "RPBE": 1.33, "BEEF-vdW": 1.37, "r²SCAN+rVV10": 1.49, "range": "0.16 eV, 12% of their mean size", "signs": "agree"}, "in_rev-vdW-DF2": {"move_off_the_site_Å": 0.03, "height_over_the_clean_face's_outermost_atoms_Å": -5.52, "nearest_neighbours_Å": {"Al": [2.83, 2.83, 2.83, 2.84], "Ti": [2.88, 2.88, 2.88, 2.88, 2.88, 2.88, 2.88, 2.88]}, "bader_charge_e": 1.36, "largest_move_of_a_film_atom_Å": 0.07, "it_and_its_neighbours_Å": "Mg 0.00 0.00 -5.52; Al -0.93 2.67 -5.52; Al 0.93 -2.67 -5.52; Al 0.00 0.00 -2.68; Al 0.00 0.00 -8.35; Ti -1.49 -2.02 -4.11; Ti 1.48 2.02 -4.11; Ti 1.48 2.02 -6.93; Ti -1.48 -2.02 -6.93; Ti 2.42 -0.67 -4.11; Ti -2.42 0.67 -6.93; Ti -2.42 0.67 -4.11; Ti 2.42 -0.67 -6.93"}}], "run_times": ["rev-vdW-DF2 single points on a crystal at several volumes in VASP, 3 runs (1 to 2 atoms): 267 to 495 s each on 16 vCPUs (AMD EPYC, Intel Xeon).", "RPBE single points on a crystal at several volumes in VASP, 3 runs (1 to 2 atoms): 19 to 44 s each on 16 vCPUs (AMD EPYC).", "BEEF-vdW single points on a crystal at several volumes in VASP, 3 runs (1 to 2 atoms): 256 to 449 s each on 16 vCPUs (AMD EPYC, Intel Xeon).", "r²SCAN+rVV10 single points on a crystal at several volumes in VASP, 3 runs (1 to 2 atoms): 100 to 168 s each on 16 vCPUs (AMD EPYC).", "a search with the learned potential PET-MAD, 4 runs (54 atoms): 42 to 57 s each on 16 vCPUs (AMD EPYC).", "rev-vdW-DF2 relaxation of a slab in VASP, with the learned potential PET-MAD choosing the steps, 5 runs (54 atoms): 562 to 729 s each on 16 vCPUs (AMD EPYC, Intel Xeon).", "rev-vdW-DF2 single point on a slab in VASP, with Bader's charges by critic2, 4 runs (54 atoms): 589 to 737 s each on 16 vCPUs (AMD EPYC, Intel Xeon).", "RPBE, BEEF-vdW and r²SCAN+rVV10 single points on a slab in VASP, 4 runs (54 atoms): 2,148 to 3,472 s each on 16 vCPUs (AMD EPYC).", "rev-vdW-DF2 test for spin in VASP, 4 runs (54 atoms): 1,442 to 2,151 s each on 16 vCPUs (AMD EPYC)."]}